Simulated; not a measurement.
{"formula": "Ni3Ga", "space_group": "Pm-3m", "property": "surface energy and work function", "of": {"face": "(1 1 0)", "termination": "half a plane of NiGa, with 2 Ni at 1.25 Å beneath it as cut"}, "method": {"name": "r²SCAN on a slab", "program": "dft", "known_error": "In our r²SCAN tests on four faces of Fe and Ni, work functions were 0.25 to 1.0 eV too low, and Fe's mean surface energy matched measurement; other magnets' are untested."}, "notes": ["The slab was started in the crystal's magnetic order, and no other was tried at the face.", "The surface stress is rough: in our test on one face of a metal, it went from 0.8 to 1.9 N/m with the mesh and the thickness.", "The moments are sizes, for each element's outermost atoms, however deep those lie. Each is within a sphere whose radius is about 0.4 of its atom's shortest bond, so a change in that bond at the face changes the value by that alone.", "The cut leaves half of one plane on each side, and a face that ends in a whole plane can have very different values.", "The cut breaks 33.9 Ni–Ga (2.50 Å) and 33.9 Ni–Ni (2.50 Å) bonds per nm², for the two new faces together.", "The slab is bare and stoichiometric. A learned potential (PET-OMat) chose its cut and starting positions, from which r²SCAN relaxed it. A reconstruction may have been missed, and no other thickness was tried.", "The remaining notes are on the crystal's structure and ground state.", "r²SCAN can give a metal moments that are too large, or that the real one lacks, and can choose the wrong order."], "structure": {"cell": {"a": 3.539}, "sites": [["Ni", "3c", 0, 0.5, 0.5], ["Ga", "1a", 0, 0, 0]], "relaxed_in": "r²SCAN", "starting_structure": "a calculated one from the Materials Project", "slab": {"atoms": 40, "thickness_A": 12.5, "surface_cell": {"a": 5.01, "b": 7.08, "gamma": 90.0}}}, "values": {"surface_energy_J_per_m2": 2.22, "work_function_eV": 4.64, "tensile_surface_stress_averaged_over_directions_N_per_m": 1.7, "outer_atoms_move_out_from_slab_middle_A": {"Ga": -0.06, "Ni": -0.16}, "moment_within_spheres_of_topmost_atoms_μB": {"Ni": 0.53}, "their_moment_within_spheres_in_the_crystal_μB": {"Ni": 0.38}}, "ground_state": {"method": "r²SCAN", "program": "dft", "energy_above_hull_meV_per_atom": 0, "magnetic_order": "ferromagnetic"}, "notes_on_the_results": {"notes": ["Another cut of this face gives 2.23 J/m², as the mean of its two sides.", "Another cut of this face gives 2.16 J/m²."]}, "run_times": {"this_property": ["The learned potential PET-OMat, first guess at the structure, which DFT may not use (4 atoms): 10 s on 4 vCPUs (AMD EPYC).", "The learned potential PET-OMat, screening and relaxations of candidate slabs, 3 runs (at most 96 atoms): from 21 s (1 face) to 88 s (8 faces) on 16 vCPUs (AMD EPYC), summing to 2.5 min.", "r²SCAN relaxation in a fixed cell, 3 runs (spin-polarised, cell with vacuum, 4 steps): from 15 s (20 atoms, 64 k-points) to 77 s (40 atoms, 48 k-points) on 16 vCPUs, summing to 1.8 min.", "r²SCAN single point, 5 runs (spin-polarised): from 21 s (4 atoms, 4,864 k-points) to 1.9 min (8 atoms, 2,288 k-points) on 4 vCPUs, summing to 4.8 min.", "r²SCAN single point (40 atoms, 88 k-points, spin-polarised, cell with vacuum): 2.0 min on 16 vCPUs (AMD EPYC).", "r²SCAN relaxation in a fixed cell, 2 runs (spin-polarised, cell with vacuum, 4 steps): 59 s (20 atoms, 88 k-points) and 81 s (40 atoms, 48 k-points) on 16 vCPUs (AMD EPYC).", "r²SCAN single point, 2 runs (spin-polarised, cell with vacuum): 65 s (20 atoms, 176 k-points) and 93 s (40 atoms, 88 k-points) on 16 vCPUs (AMD EPYC).", "r²SCAN single point (4 atoms, 4,576 k-points, spin-polarised): 75 s on 4 vCPUs (AMD EPYC).", "Together these used 3.4 vCPU-hours.", "These runs were for 5 cuts of its faces together."]}}